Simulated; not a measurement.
{"formula": "MgPtGe", "space_group": "F-43m", "property": "relaxed structure and formation energy", "method": {"name": "r²SCAN", "program": "our DFT code", "known_error": "On alloys and other crystals with few anions or none in our tests, it missed measured formation enthalpies by 0.05 eV per atom and volumes by 1.5% on average. Its competing phases and elements may have used any of our builds. Put on one zero, their energies agreed within 0.13 meV per atom in nine of ten, but about one magnetic run in fifty ended in another state."}, "notes": ["A learned potential took the relaxation's first steps, and DFT finished it. No distortion of lower symmetry was looked for, except any that an order of spins or orbitals brings, so the crystal may be unstable against one.", "The values with spin–orbit coupling rest on a further run, with no atom moved. All the others leave it out. In our tests on six compounds, our DFT code and VASP differed by 0.01 eV per atom on average in the coupling's effect on the formation energy.", "The hull is built from a list of measured and predicted phases of these elements, in the same method. Most of those were relaxed by a learned potential and then loosely by DFT, which in a few left the potential's cell as it was.", "In our tests the cohesive energies of 22 transition metals missed by 0.4 eV per atom on average, and a compound carries its elements' errors in proportion.", "The states at the Fermi level are averaged over about 0.1 eV.", "The formation energy is relative to hcp Mg, fcc Pt and diamond Ge."], "structure": {"cell": {"a": 6.039}, "sites": [["Mg", "4a", 0, 0, 0], ["Pt", "4c", 0.25, 0.25, 0.25], ["Ge", "4b", 0.5, 0.5, 0.5]], "relaxed_in": "r²SCAN", "before_relaxation": {"source": "a calculated one from the Open Quantum Materials Database", "space_group": "F-43m", "cell": {"a": 6.094}, "sites": [["Mg", "4a", 0, 0, 0], ["Pt", "4c", 0.25, 0.25, 0.25], ["Ge", "4b", 0.5, 0.5, 0.5]]}}, "values": {"formation_energy_eV_per_atom": -0.614, "energy_above_hull_meV_per_atom": 37, "cohesive_energy_eV_per_atom": 4.37, "band_gap_eV": 0.0, "states_at_fermi_level_per_eV_per_atom": 0.43, "unenhanced_sommerfeld_coefficient_mJ_per_K2_per_mol_of_atoms": 1.01, "density_g_per_cm3": 8.81, "volume_Å3_per_atom": 18.36, "magnetic_order": "none", "formation_energy_with_spin_orbit_eV_per_atom": -0.596, "band_gap_with_spin_orbit_eV": 0.0, "states_at_fermi_level_with_spin_orbit_per_eV_per_atom": 0.43, "dimensions_of_bonding": 3, "is_polar": false, "nearest_neighbours_Å": {"Mg–Pt": 2.62, "Pt–Ge": 2.62}, "neighbours": {"Mg": "4 Pt at 2.62 Å and 6 Ge at 3.02 Å", "Pt": "4 Mg at 2.62 Å and 4 Ge at 2.62 Å", "Ge": "4 Pt at 2.62 Å and 6 Mg at 3.02 Å"}, "lowest_mixture_of_other_formulas": [{"formula": "Mg3Pt2Ge2", "space_group": "Pbcm", "share_of_atoms": 0.538, "formation_energy_eV_per_atom": -0.648, "structure_is_by_analogy": true}, {"formula": "Mg4Pt7Ge6", "space_group": "Im-3m", "share_of_atoms": 0.436, "formation_energy_eV_per_atom": -0.669, "structure_is_by_analogy": true}, {"formula": "Ge", "share_of_atoms": 0.026}], "energy_above_that_mixture_meV_per_atom": 27}, "notes_on_the_results": {"notes": ["The crystal lies 37 meV per atom above another structure of this formula, one from our own calculations in space group P-62c. That structure has a formation energy of −0.650 eV per atom and 16.7 Å³ per atom, and is listed with 18 atoms in its primitive cell. On its own mesh of k-points, that structure's gap is zero in r²SCAN.", "The relaxed crystal is itself among the listed phases, one built by analogy with a form of SrPtGe.", "No lower state came from starting with parallel or opposed spins."]}, "run_times": {"relaxation_and_ground_state": ["The learned potential PET-MAD, first guess at the structure, which DFT may not use (3 atoms): 10 s on 4 vCPUs (Intel Xeon).", "Our DFT code, r²SCAN single point, 7 runs: from 5 s (3 atoms, 6×6×6 k-mesh, spin-polarised) to 9 s (6 atoms, 256 k-points, spin-polarised, light settings) on 4 vCPUs (AMD EPYC), summing to 43 s.", "Our DFT code, r²SCAN relaxation, 2 runs (3 atoms, 4 steps): 6 s (9×9×9 k-mesh) and 12 s (16×16×16 k-mesh) on 4 vCPUs (AMD EPYC).", "Our DFT code, r²SCAN single point with band energies (3 atoms, 9×9×9 k-mesh, bands at 132 k-points): 7 s on 4 vCPUs (AMD EPYC).", "Our DFT code, r²SCAN single point with density of states (3 atoms, 14×14×14 k-mesh): 9 s on 4 vCPUs (AMD EPYC).", "Our DFT code, r²SCAN+SOC single point with density of states (3 atoms, 14×14×14 k-mesh): 9 s on 16 vCPUs (AMD EPYC).", "Together these used 8.2 vCPU-minutes."]}}